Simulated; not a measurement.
{"formula": "AgAu5Sn6", "space_group": "C2/m", "property": "Mössbauer parameters", "of": {"nucleus": "119Sn"}, "method": {"name": "r²SCAN", "program": "dft", "known_error": "In our tests its isomer shifts missed 27 measured ones by 0.12 mm/s on average, and its splittings were typically a quarter off, and too large for tin(II)."}, "notes": ["The parameters are for atoms at rest. Velocities are for the γ ray of 23.87 keV. The splitting has the sign of eQVzz, for the excited level's tabulated quadrupole moment Q of −132 mb (Stone, IAEA, INDC(NDS)-0833, 2021). A site's number counts its element's sites in the structure's order.", "The isomer shift is against CaSnO₃ or SnO₂, from the density at the nucleus by a straight line that is fitted to the measured shifts of 27 sites. How well it ranks similar crystals hasn't been tested.", "Spin–orbit coupling is left out, which can move the gradients at and beside Au and Sn. In our tests it moved some heavy elements' by next to nothing, and Bi's in Bi₂Se₃ by over half."], "structure": {"cell": {"a": 7.968, "b": 11.078, "c": 6.378, "beta": 105.56}, "sites": [["Ag", "2a", 0, 0, 0], ["Au", "2d", 0, 0.5, 0.5], ["Au", "4g", 0, 0.3178, 0], ["Au", "4h", 0, 0.1462, 0.5], ["Sn", "4i", 0.271, 0, 0.7706], ["Sn", "8j", 0.2364, 0.3268, 0.732]], "relaxed_in": "r²SCAN", "starting_structure": "a calculated one from the Alexandria database"}, "values": {"sites": {"Sn1": {"isomer_shift_mm_per_s": 2.41, "quadrupole_splitting_mm_per_s": 0.84, "Vzz_1e21_V_per_m2": -10.1, "asymmetry": 0.04, "Vzz_axis": "at 47° to its shortest bond (to Au)"}, "Sn2": {"isomer_shift_mm_per_s": 2.42, "quadrupole_splitting_mm_per_s": 0.7, "Vzz_1e21_V_per_m2": -8.13, "asymmetry": 0.51, "Vzz_axis": "at 38° to its shortest bond (to Au)"}}, "mean_isomer_shift_mm_per_s": 2.42}, "ground_state": {"method": "r²SCAN", "program": "dft", "energy_above_hull_meV_per_atom": 81, "magnetic_order": "none"}, "notes_on_the_results": {"notes": ["By Löwdin's projections, Sn1's valence shell holds 1.71 s and 2.64 p electrons, of which the p orbital along the axis of Vzz holds 1.00 electrons, and the two across it 0.82 each on average; Sn2's valence shell holds 1.71 s and 2.61 p electrons, of which the p orbital along the axis of Vzz holds 0.96 electrons, and the two across it 0.82 each on average. These counts move charge from anions to cations, so they compare only between sites with like neighbours, and to about 0.03 electron. In our tests an imbalance of under 0.2 electron followed the gradient poorly. In a few test crystals an s electron was worth about +3.6 mm/s of shift, and a p electron −0.4."]}, "run_times": {"this_property": ["r²SCAN single point with electric field gradients, 2 runs (12 atoms): 22 s (392 k-points) and 37 s (720 k-points) on 16 vCPUs (Intel Xeon).", "r²SCAN single point (12 atoms, 392 k-points): 37 s on 16 vCPUs (Intel Xeon).", "Together these used 26 vCPU-minutes."]}}